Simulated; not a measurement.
{"formula": "CuGaSe2", "space_group": "I-42d", "property": "point defect", "of": {"defect": "Se on Ga's site"}, "method": {"name": "HSE06 supercell at one k-point, with the atoms relaxed from where r²SCAN left them after a search in PBEsol, and corrected for its size, with r²SCAN's changes of energy in a larger supercell of 128 atoms", "program": "VASP 6.6.1, with our DFT code for the band gap and the permittivities, and pydefect 0.10.1 for the correction", "known_error": "This sort of defect wasn't checked systematically, but donors' levels deeper than 0.1 eV were 0.3 eV from measured ones on average, and anion vacancies' 0.5 eV; those tests had no larger supercell and no relaxation in the hybrid."}, "notes": ["Charges from +3 to −3 were calculated, in a supercell of 48 atoms whose images lie 10.5 Å apart. There, at one mean-value k-point, away from Γ, VASP relaxed 22 defect structures with PBEsol, and then, with r²SCAN, the best at each charge that the defect held. A relaxation stops, often at its first step in the second functional, once it is predicted to gain under 4 meV more in the first or 8 meV in the second, and that gain is counted. One that runs out of steps may have up to 50 meV left. The size correction (after Kumagai and Oba) uses a static permittivity of 11.7 to 12.5 by axis.", "Only the nearest neighbours are listed, so longer bonds may be left out.", "The remaining notes are on the crystal's structure and ground state.", "r²SCAN puts Cu's and Ag's filled d levels too high, so such a compound's gap is typically 0.6 to 1.1 eV too narrow, and can close."], "caution": "Some of these results are doubtful; see the notes after them.", "values": {"host_band_gap_eV": 1.42, "stable_charges": [1, 0, -1], "transition_levels": [{"charges": "+1/0", "above_valence_band_eV": 0.39, "below_conduction_band_eV": 1.03}, {"charges": "0/-1", "above_valence_band_eV": 0.68, "below_conduction_band_eV": 0.74}], "capture_of_a_carrier": {"charge_before": 0, "captures": "electron", "zero_phonon_line_eV": 0.74, "relaxation_energy_eV": 0.3, "mean_phonon_energy_meV": 23, "huang_rhys_factor": 13.1, "classical_barrier_to_nonradiative_capture_eV": 0.17, "emission_peak_if_radiative_eV": 0.45, "emission_width_at_300_K_eV": 0.3}}, "structure": {"cell": {"a": 5.608, "c": 11.099}, "sites": [["Cu", "4a", 0, 0, 0], ["Ga", "4b", 0, 0, 0.5], ["Se", "8d", 0.2464, 0.25, 0.125]], "relaxed_in": "r²SCAN", "starting_structure": "a measured one from the Crystallography Open Database"}, "ground_state": {"method": "r²SCAN", "program": "our DFT code", "energy_above_hull_meV_per_atom": 0, "magnetic_order": "none"}, "notes_on_the_results": {"notes": ["VASP then relaxed the perfect cell and five of the defect's structures in HSE06, on the same lattice. The perfect cell's atoms moved by up to 0.03 Å, which gained 0.07 eV, and the defect's structures were given the same moves beforehand. The valence-band top is the perfect cell's highest level, moved by r²SCAN's step from its k-point to the true top. The gap of 1.42 eV is HSE06's by our DFT code on r²SCAN's structure, plus the 0.07 eV by which relaxing widened it at the cell's k-point.", "With r²SCAN, VASP also relaxed the states that are stable or nearly so in a larger supercell, of 128 atoms whose images lie 15.8 Å apart, and corrected them likewise. That changed their energies by −0.05 eV at +1, +0.06 eV at 0, +0.03 eV at −1 and +0.20 eV at −2. HSE06 wasn't run in that cell, and its energies at those charges are given the same changes. A still larger cell might move a level by up to as much again, either way.", "As the Fermi level rises through the gap, the defect's charge goes from +1 to 0, then −1. (+1/0) lies 0.39 eV above the valence-band top and 1.03 eV below the conduction-band bottom. (0/−1) lies 0.68 eV above the valence-band top and 0.74 eV below the conduction-band bottom.", "Counting from the valence-band top, the study from r²SCAN's energies, in HSE06's gap of 1.35 eV on r²SCAN's structure, has (+1/0) at 0.48 eV; (0/−1) at 0.85 eV.", "At a charge of +1, it has 4 Se at 2.57 Å, where Ga had 4 Se at 2.42 Å. At a charge of 0, with one unpaired electron and 68% of the atoms' spin on two Se, it has 4 Se at 2.50 to 3.03 Å, where Ga had 4 Se at 2.42 Å, and lies 0.6 Å off the site. At a charge of −1, it has 3 Se at 2.47 to 2.57 Å, where Ga had 4 Se at 2.42 Å, and lies 0.9 Å off the site.", "At a charge of −3 it can rearrange, but the best such structure that was found misses being stable by 0.39 eV where it comes nearest: it has 1 Ga at 2.47 Å and 2 Se at 2.50 to 2.64 Å, where Ga had 4 Se at 2.42 Å, and lies 1.4 Å off the site, and one Se atom has moved 1.0 Å away from the defect's site.", "The defect's own relaxation in HSE06 gained 0.05 eV at +1, 0.04 eV at 0, 0.03 eV at −1, 0.03 eV at −2 and 0.03 eV at −3.", "At a charge of 0 the defect can capture an electron from the conduction-band bottom, which frees 0.74 eV. The atoms then move, by 3.3 amu^½ Å in mass-weighted distance, and give 0.30 eV to phonons, so the emission peaks at 0.45 eV. Of that relaxation, 0.03 eV is the correction for the cell's size, mostly for the ions' polarisation beyond it. The motion and its forces are only those within the cell. By the forces that set off that motion, the phonons' mean energy is 23 meV, and so the Huang–Rhys factor is 13. That makes the band 0.19 eV wide at half its height in the cold, and 0.30 eV at 300 K. The two states' parabolas cross 0.17 eV up, which is the classical barrier to capture without light. Any error in HSE06's gap passes into these energies. Stiff modes rule the phonons' mean energy, so the Huang–Rhys factor is a lower bound. In our one test, HSE06 put the emission of C in GaN 0.6 eV too low."]}, "run_times": {"this_property": ["Our DFT code, r²SCAN single point (8 atoms, 75 k-points): 12 s on 4 vCPUs (Intel Xeon).", "Our DFT code, HSE06 single point with band energies (8 atoms, 5×5×5 k-mesh, bands at 1 k-point): 2.5 min on 16 vCPUs (Intel Xeon).", "Our DFT code, r²SCAN single point with band energies (8 atoms, 5×5×5 k-mesh, bands at 4 k-points): 17 s on 4 vCPUs (Intel Xeon).", "Our DFT code, r²SCAN DFPT Γ-point phonons, permittivity and Born charges with their ground state (8 atoms, 245 k-points, 245-point k-mesh for the density and further k-points of its own for the field's response): 2.4 min on 16 vCPUs (Intel Xeon).", "pydefect, finite-size charge corrections, 32 runs: 1 to 3 s each on 4 vCPUs, summing to 70 s.", "Its runs, timed or not, include those on the perfect crystal, and the semilocal search for the defect's structures."]}}